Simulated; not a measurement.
{"material": "amorphous Ga₀.₉Al₀.₁O₁.₀₉N₀.₂₇ on GaN", "family": "amorphous insulators on GaN and silicon carbide", "design": {"channel": "GaN", "host": "Ga", "guest": "Al", "share": 0.1, "nitrogen": 0.2}, "what": "band alignment of amorphous Ga₀.₉Al₀.₁O₁.₀₉N₀.₂₇ on GaN(0001)", "method": "The line-up is the mean of 10 stacks in r²SCAN, and the insulator's edges are the median of 6 vibrating cells in dielectric-dependent PBE0. All were quenched with the learned potential PET-MAD. The channel's edges are HSE06's, with spin–orbit coupling. The code is our DFT code, but for the channel's lattice and spin–orbit shift and the permittivity, which are VASP's. The interfaces are abrupt, with no interlayer. A stack has a gap if r²SCAN gives it over 0.3 eV at its one k-point. The others are averaged in, and the barriers are unsound if they are the majority. The optical permittivity is from r²SCAN in VASP.", "check_against_measurements": {"summary": "Barriers for holes were compared with 18 photoemission values from three groups, mostly of simple oxides on GaN. A change of insulator within one group's values was 0.63 eV off, against 1.03 eV for predicting no change, but among the metal oxides alone it was hardly better than predicting no change. Barriers for electrons failed the same check (1.6 eV off, no better than no change), and oxynitrides, the interface's own dipole and the other properties are unchecked.", "properties": {"barrier for holes": {"bar": "missed, with an error in a change of 0.63 eV, where 0.5 was allowed and predicting no change gives 1.03", "least_change_taken_as_resolved": "0.65 eV"}}, "failed": {"barrier for electrons": "an error in a change of 1.63 eV, against a bar of 0.50 and 1.60 for predicting no change"}}, "known_limit": "Against 12 measured cases on GaN and SiC, ten of this method's conduction edges were within about 0.8 eV, as often high as low. MgO's was about 3 eV too low, and that of an oxide of Al and Ti 1.5 eV too high. So a change in the barrier for electrons between insulators was no better than predicting none.", "caveats": ["By our own rule, a cell is partly crystallised if its cations' strongest Bragg peak is over half a perfect crystal's. Glassy ones have 0.15 to 0.4 of it, and some lie between.", "The hybrid's gaps of these glasses can miss those of real films by about 2 eV either way. Silica's is 9.9 eV against a measured 8.9 (Afanas'ev and Stesmans, 2000), and MgO's barriers on GaN are 2.3 eV for holes and 0.1 for electrons, against a measured 1.2 and 2.8 (Supardan and colleagues, 2019)."], "against_photoemission": "This very pair wasn't compared. In the check's Ga₂O₃ on GaN, the insulator's conduction edge over the channel's valence edge is 0.38 eV below one group's measured value, and the barrier for holes is within 0.1 eV of one group's measured value. Nitrogen moves the valence edge, and this design may miss by another amount.", "percent_of_stacks_with_a_gap": 100.0, "channel_gap_ev": 3.154, "values": {"electron_barrier_ev": 0.285, "hole_barrier_ev": 0.616, "insulator_gap_ev": 4.055, "density_g_cm3": 4.904, "optical_permittivity": 3.772}, "standard_errors_of_sampling": {"electron_barrier_ev": 0.103, "hole_barrier_ev": 0.124, "insulator_gap_ev": 0.071, "density_g_cm3": 0.051, "optical_permittivity": 0.03}, "partly_crystallised_but_counted_with_the_rest": {"stacks": "0 of 10", "cells_of_the_glass": "0 of 6"}, "definitions": "The barrier for holes is the channel's valence edge less the insulator's, and that for electrons is the insulator's conduction edge less the channel's. By our own rule, the glass's valence edge passes over one filled level for every 20 anions, which in oxides usually puts it 0.2 to 0.7 eV under the highest, and with nitrogen can put it further. Its conduction edge passes over up to as many empty levels that are spread over fewer than ten atoms.", "run_times": ["r²SCAN and HSE06 on the channel's crystal in our DFT code (4 atoms): 11 s on 16 vCPUs (Intel Xeon).", "melt, quench and vibrations of the glass with PET-MAD, 6 runs (123 atoms): 2,472 to 3,175 s each on 4 vCPUs (AMD EPYC).", "r²SCAN relaxation of the glass in our DFT code, 6 runs (123 atoms): 132 to 253 s each on 16 vCPUs (AMD EPYC, Intel Xeon).", "levels of the glass in our DFT code, once with HSE06 and twice with dielectric-dependent PBE0, 6 runs (123 atoms): 309 to 691 s each on 16 vCPUs (AMD EPYC, Intel Xeon).", "melt and quench of the insulator on the channel with PET-MAD, 10 runs (311 atoms): 1,195 to 1,805 s each on 16 vCPUs (AMD EPYC, Intel Xeon).", "r²SCAN relaxation of the stack in our DFT code, 10 runs (401 atoms): 343 to 696 s each on 16 vCPUs (AMD EPYC, Intel Xeon)."]}